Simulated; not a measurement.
{"title": "H₂(g) + Cl* → H* + HCl(g), at a surface Ga atom on GaN(11-20)", "sort": "exchange with a surface group", "process": "epitaxy on GaN from the vapour, or its doping, pretreatment or contamination", "equation": "H₂(g) + Cl* → H* + HCl(g)", "surface": "GaN(11-20): the unreconstructed a-plane. It is clean but for the reacting site. The site is two bonded surface atoms (Ga and N), of which the first bears Cl and the second H. The step takes place at the first of those two atoms. In the equation, * marks a group on the surface.", "molecules": ["hydrogen"], "series": [{"series": "exchange with a surface group, as the reaction changes (crystal: GaN; face: (11-20); cover of the other sites: none; other atom's group: H; at a surface Ga atom)", "what_changes": "the reaction", "here": "H₂(g) + Cl* → H* + HCl(g)"}, {"series": "exchange with a surface group, as the face changes (reaction: H₂(g) + Cl* → H* + HCl(g); crystal: GaN; cover of the other sites: none; other atom's group: H; at a surface Ga atom)", "what_changes": "the face", "here": "(11-20)"}, {"series": "exchange with a surface group, as the crystal changes (reaction: H₂(g) + Cl* → H* + HCl(g); face: (11-20); cover of the other sites: none; other atom's group: H)", "what_changes": "the crystal", "here": "GaN, at a surface Ga atom"}], "method": {"slab": "The slab has 5 atomic layers, and was built at the bulk's r²SCAN+rVV10 lattice constants. Its lowest layer is held, as is the underside's ending of H. The top's reconstruction and cover were chosen, and weren't tested against others. For this record DFT relaxed all but the 32 held atoms of the slab's 98 (Ga₄₀N₄₀H₁₇Cl), in a periodic cell of 11.01 by 10.35 Å at 90° (1.14 nm²) that is 27.5 Å high.", "dft": "Plane-wave PAW DFT in our DFT code, with a cutoff of 510 eV (around which the plane waves fade out), a 2×2 mesh of k-points shifted from Γ by 0.5 and 0.5 of a step, Gaussian smearing of 0.02 eV and a dipole correction. Each gas is one molecule in a box, at the same cutoff. Structures were converged on r²SCAN+rVV10's own forces, to 0.03 eV/Å unless a doubt says otherwise, by our optimiser, in which a learned potential only chooses the next point. Each energy is then a single point with a search for lower electronic states, magnetic ones included. The values in HSE06-D3(BJ), rev-vdW-DF2, RPBE and ωB97M-V are such single points on r²SCAN+rVV10's structures, and not those methods' own minima or saddles. RPBE has no dispersion term, so can put a state that dispersion binds, as it does a large adsorbed molecule, far too high.", "search": "Paths were searched with the potential PET-MAD (PET-MAD-S 1.6, learned from r²SCAN without spin), with D3(BJ) added. From 1 choice of reacting atoms it relaxed 103 poses with the bonds half made, tried to climb from 14 of them to saddles, and drove the bonds from 26 other starts, and found 2 paths, repeats included. One of the lowest paths was then tried in DFT. Each saddle has a negative curvature in DFT, and was followed down on both sides. A lower path, or another reaction altogether, may exist. Any barrier between the gas and the path's start wasn't searched for in DFT.", "zero_point_terms": "They are harmonic, from the vibrations of 8 atoms at and around the reacting bonds, with all the others held. Each is for r²SCAN+rVV10's own states, and needn't suit a method whose value is between others.", "warnings": "The optimiser's points go through the program's interface for dynamics, which can warn of a trajectory's energy whenever the search jumps to an unrelated structure. A real change of electronic state at a given structure shows against its single point, and is then listed as a doubt."}, "known_errors": ["This sort of step hasn't been checked against measurements. Where 17 of our saddles' energies from the gas were set against experiments, mostly for small molecules on silicon and metals, r²SCAN+rVV10 was off by 0.38 eV on average (70% of their mean size), and too low in 16. On the same structures the error was 0.30 eV (55%) in rev-vdW-DF2, 0.28 eV (51%) in RPBE.", "In 94 random steps of this kind, a second search with two to four times the tries found a path more than 0.1 eV lower, or one with no barrier, in 6, where barriers averaged 1.0 eV. Six slower ones hadn't ended, and neither search can find a mechanism that wasn't among its routes.", "On our structures, mostly of non-metals, VASP's single points repeated 133 of r²SCAN+rVV10's barriers to 0.008 eV on average (1% of their mean size), and 159 reaction energies to 0.012 eV (1%). A finer k-mesh moved such values by under 0.01 eV on average (under 1%), and by 0.17 eV at most.", "Energies are electronic ones, extrapolated to no smearing, with no zero-point, thermal or entropy terms and no spin–orbit coupling. They hold for this slab and coverage, and the slab's size wasn't varied for this case."], "doubts": ["Some of these results are doubtful; see the notes after them."], "reacting_bonds": {"site_and_mechanism": "the molecule's H atom bonds to the surface group's Cl atom, and the rest of the molecule stays on the surface", "bonds_to_form": ["H100–Cl98"], "bonds_to_break": ["H99–H100"], "pairs_that_the_search_drew_together": ["H99–Ga10"], "bonds_free_to_break_or_stay": ["Ga10–Cl98"]}, "outcome": "One saddle was found on the path. The path's largest rise is from the adsorbed complex to the products apart.", "values": [{"quantity": "barrier, for a part of the step", "definition": "The energy of the saddle less that of the adsorbed complex. The path itself starts 0.05 eV above the latter, and no barrier between those two was calculated.", "eV": {"r²SCAN+rVV10": 1.28, "HSE06-D3(BJ)": 1.32, "rev-vdW-DF2": 1.1, "RPBE": 1.11, "ωB97M-V": 1.31}, "agreement": "The slab's 4 methods with dispersion span 0.22 eV, or 17% of r²SCAN+rVV10's value.", "zero_point_term_to_add_eV": {"r²SCAN+rVV10": -0.06}}, {"quantity": "saddle's energy from the gas, for a part of the step", "definition": "The energy of the saddle less that of the reactants apart. It's negative where the saddle lies below the gas's level.", "eV": {"r²SCAN+rVV10": 1.08, "HSE06-D3(BJ)": 1.1, "rev-vdW-DF2": 0.98, "RPBE": 1.19, "ωB97M-V": 1.1}, "agreement": "The slab's 4 methods with dispersion agree on the sign, and span 0.12 eV, or 11% of r²SCAN+rVV10's value. RPBE, without dispersion, has the same sign as r²SCAN+rVV10.", "zero_point_term_to_add_eV": {"r²SCAN+rVV10": 0.04}}, {"quantity": "reverse barrier, for a part of the step", "definition": "The energy of the saddle less that of intermediate 1.", "eV": {"r²SCAN+rVV10": 0.87, "HSE06-D3(BJ)": 0.88, "rev-vdW-DF2": 0.72, "RPBE": 0.71, "ωB97M-V": 0.87}, "agreement": "The slab's 4 methods with dispersion span 0.16 eV, or 18% of r²SCAN+rVV10's value.", "zero_point_term_to_add_eV": {"r²SCAN+rVV10": -0.06}}, {"quantity": "largest rise", "definition": "Each method's own largest rise from one state to a later one, between the reactants and the products, among the states that it calculated. In r²SCAN+rVV10 it's from the adsorbed complex to the products apart.", "eV": {"r²SCAN+rVV10": 1.4, "HSE06-D3(BJ)": 1.41, "rev-vdW-DF2": 1.22, "RPBE": 1.19, "ωB97M-V": 1.37}, "agreement": "The slab's 4 methods with dispersion span 0.19 eV, or 14% of r²SCAN+rVV10's value.", "zero_point_term_to_add_eV": {"r²SCAN+rVV10": -0.04}}, {"quantity": "adsorption energy", "definition": "The energy of the adsorbed complex less that of the reactants apart. It's negative where the gas binds, before it reacts. Only places near the reacting sites were searched.", "eV": {"r²SCAN+rVV10": -0.2, "HSE06-D3(BJ)": -0.21, "rev-vdW-DF2": -0.12, "RPBE": 0.08, "ωB97M-V": -0.21}, "agreement": "The slab's 4 methods with dispersion agree on the sign, and span 0.09 eV, or 45% of r²SCAN+rVV10's value. RPBE, without dispersion, has the opposite sign to r²SCAN+rVV10.", "zero_point_term_to_add_eV": {"r²SCAN+rVV10": 0.1}}, {"quantity": "reaction energy", "definition": "The energy of the products apart less that of the reactants apart. It's negative where the step releases energy. The surface after was relaxed from this path's end, and may not be in its lowest form.", "eV": {"r²SCAN+rVV10": 1.2, "HSE06-D3(BJ)": 1.2, "rev-vdW-DF2": 1.1, "RPBE": 0.89, "ωB97M-V": 1.16}, "agreement": "The slab's 4 methods with dispersion agree on the sign, and span 0.10 eV, or 8% of r²SCAN+rVV10's value. RPBE, without dispersion, has the same sign as r²SCAN+rVV10.", "zero_point_term_to_add_eV": {"r²SCAN+rVV10": 0.07}}, {"quantity": "reaction energy to the lowest product found", "definition": "The same equation's energy, to the lowest product of a separate search over sites and conformers, which a learned potential proposed and DFT relaxed. No path to that product was calculated. This case's series take this value. In it Ga5 is bonded to H99, N4, N7 and N19; Ga10 is bonded to N12, N24 and N7; H99 is bonded to Ga5.", "eV": {"r²SCAN+rVV10": 1.05, "HSE06-D3(BJ)": 1.06, "rev-vdW-DF2": 0.96, "RPBE": 0.76, "ωB97M-V": 1.01}, "agreement": "The slab's 4 methods with dispersion agree on the sign, and span 0.10 eV, or 10% of r²SCAN+rVV10's value. RPBE, without dispersion, has the same sign as r²SCAN+rVV10."}, {"quantity": "reaction energy before anything leaves", "definition": "The energy of the path's end less that of the reactants apart.", "eV": {"r²SCAN+rVV10": 0.45, "HSE06-D3(BJ)": 0.47, "rev-vdW-DF2": 0.47, "RPBE": 0.75, "ωB97M-V": 0.57}, "agreement": "The slab's 4 methods with dispersion agree on the sign, and span 0.12 eV, or 27% of r²SCAN+rVV10's value. RPBE, without dispersion, has the same sign as r²SCAN+rVV10.", "zero_point_term_to_add_eV": {"r²SCAN+rVV10": 0.09}}, {"quantity": "desorption energy of what leaves", "definition": "The energy of the products apart less that of the path's end. It includes the surface's relaxation afterwards, and no barrier to it was searched for.", "eV": {"r²SCAN+rVV10": 0.75, "HSE06-D3(BJ)": 0.73, "rev-vdW-DF2": 0.62, "RPBE": 0.14, "ωB97M-V": 0.59}, "agreement": "The slab's 4 methods with dispersion agree on the sign, and span 0.16 eV, or 21% of r²SCAN+rVV10's value. RPBE, without dispersion, has the same sign as r²SCAN+rVV10.", "zero_point_term_to_add_eV": {"r²SCAN+rVV10": -0.02}}], "notes": ["Where two minima follow each other on the path, the saddle between them wasn't located. They can differ in conformation or in bonding.", "No rate is given, since the barrier or the vibrations that were calculated don't support one."], "states": {"about": "All of these are r²SCAN+rVV10's, unless a key names another method. An atom's number is its place in the cell, and a bonded neighbour is any atom within about 1.3 times the sum of the covalent radii, which at a saddle can be a mere contact. Energies count from the surface before the step, with any arriving gas far away. An imaginary wavenumber is from DFT's curvature along a direction that the optimiser's model gave, so its size is a lower limit. Stiff vibrations are the harmonic ones above 1300 cm⁻¹, of the atoms around the reacting bonds alone. A slab's gap and edges are those of the whole thin slab at its k-points, surface states and underside included, so they aren't the material's own. Those points omit Γ, so they can overstate even the slab's gap, and serve only to compare states. Where a molecule has no bound empty level, its LUMO is a state of its box. The dipole is the whole cell's, and is positive where its positive end is on top.", "in_order": [{"state": "the surface before the step", "is": "a minimum", "lengths_Å": {"Ga10–Cl98": 2.17}, "stiff_vibrations_per_cm": [3463], "bonded_neighbours_Å": {"Ga10": "N12 1.86, N24 1.97, N7 2.02, Cl98 2.17", "Cl98": "Ga10 2.17"}, "bader_charges_e": {"Ga10": 1.68, "Cl98": -0.64}, "gap_eV": {"r²SCAN+rVV10": 2.84, "HSE06-D3(BJ)": 3.72}, "band_edges_from_the_vacuum_eV": {"r²SCAN+rVV10": {"highest_filled": -6.29, "lowest_empty": -3.45}, "HSE06-D3(BJ)": {"highest_filled": -6.78, "lowest_empty": -3.06}}, "dipole_e_Å": -0.2}, {"state": "the arriving gas", "is": "a molecule of H₂", "lengths_Å": {"H99–H100": 0.74}, "stiff_vibrations_per_cm": [4431], "bonded_neighbours_Å": {"H99": "H100 0.74", "H100": "H99 0.74"}, "bader_charges_e": {"H99": 0.0, "H100": 0.0}, "homo_lumo_gap_eV": {"r²SCAN+rVV10": 10.91, "HSE06-D3(BJ)": 11.48}}, {"state": "the adsorbed complex", "is": "a minimum off the path, the lowest that was found with the gas whole, which may lie at another site", "energy_eV": -0.2, "lengths_Å": {"H99–H100": 0.76, "H99–Ga14": 2.2, "H100–Ga14": 2.25}, "stiff_vibrations_per_cm": [3461, 4158], "bonded_neighbours_Å": {"Ga14": "N16 1.84, N11 1.86, N28 1.93", "H99": "H100 0.76", "H100": "H99 0.76"}, "bader_charges_e": {"Ga14": 1.61, "H99": -0.02, "H100": 0.04, "sum over the atoms from the gas": 0.02}, "gap_eV": {"r²SCAN+rVV10": 2.91, "HSE06-D3(BJ)": 3.79}, "dipole_e_Å": -0.1}, {"state": "the path's start", "is": "a minimum", "energy_eV": -0.15, "lengths_Å": {"H100–Cl98": 4.22, "H99–H100": 0.75, "H99–Ga10": 4.1, "Ga10–Cl98": 2.17}}, {"state": "the saddle", "is": "a saddle", "energy_eV": 1.08, "lengths_Å": {"H100–Cl98": 2.97, "H99–H100": 0.75, "H99–Ga10": 3.23, "Ga10–Cl98": 2.98}, "angles_deg": {"H99–H100–Cl98": 151, "Ga10–Cl98–H100": 62}, "imaginary_wavenumber_per_cm": 123, "stiff_vibrations_per_cm": [3471, 4362], "bonded_neighbours_Å": {"Ga10": "N12 1.85, N24 1.89, N7 1.97", "Cl98": "Ga6 2.46", "H99": "H100 0.75", "H100": "H99 0.75"}, "bader_charges_e": {"Ga10": 1.62, "Cl98": -0.66, "H99": -0.02, "H100": 0.02}, "gap_eV": {"r²SCAN+rVV10": 2.26, "HSE06-D3(BJ)": 3.12}, "dipole_e_Å": -0.05, "other_bonds_since_the_reactants": "Ga6–Cl98 formed"}, {"state": "intermediate 1", "is": "a minimum", "energy_eV": 0.21, "lengths_Å": {"H100–Cl98": 2.74, "H99–H100": 0.76, "H99–Ga10": 2.11, "Ga10–Cl98": 4.79}, "stiff_vibrations_per_cm": [3474, 4059], "bonded_neighbours_Å": {"Ga10": "N12 1.83, N24 1.88, N7 1.94", "Cl98": "Ga6 2.20", "H99": "H100 0.76", "H100": "H99 0.76"}, "bader_charges_e": {"Ga10": 1.62, "Cl98": -0.66, "H99": -0.08, "H100": 0.11}, "gap_eV": {"r²SCAN+rVV10": 2.63, "HSE06-D3(BJ)": 3.48}, "dipole_e_Å": -0.09, "other_bonds_since_the_reactants": "Ga6–Cl98 formed"}, {"state": "the path's end", "is": "a minimum", "energy_eV": 0.45, "lengths_Å": {"H100–Cl98": 1.39, "H99–H100": 1.31, "H99–Ga10": 1.62, "Ga10–Cl98": 4.1}, "stiff_vibrations_per_cm": [1352, 1931, 3464], "bonded_neighbours_Å": {"Ga10": "H99 1.62, N12 1.87, N24 1.96, N7 2.03", "Cl98": "H100 1.39, Ga6 2.47", "H99": "Ga10 1.62", "H100": "Cl98 1.39"}, "bader_charges_e": {"Ga10": 1.56, "Cl98": -0.41, "H99": -0.41, "H100": 0.37}, "gap_eV": {"r²SCAN+rVV10": 2.89, "HSE06-D3(BJ)": 3.74}, "dipole_e_Å": 0.18, "other_bonds_since_the_reactants": "Ga6–Cl98 formed"}, {"state": "the surface after the step", "is": "a minimum", "lengths_Å": {"H99–Ga10": 1.54}, "stiff_vibrations_per_cm": [1994, 3466], "bonded_neighbours_Å": {"Ga10": "H99 1.54, N12 1.88, N24 2.00, N7 2.06", "H99": "Ga10 1.54"}, "bader_charges_e": {"Ga10": 1.51, "H99": -0.38}, "gap_eV": {"r²SCAN+rVV10": 2.69, "HSE06-D3(BJ)": 3.55}, "band_edges_from_the_vacuum_eV": {"r²SCAN+rVV10": {"highest_filled": -5.7, "lowest_empty": -3.01}, "HSE06-D3(BJ)": {"highest_filled": -6.16, "lowest_empty": -2.61}}, "dipole_e_Å": 0.09}, {"state": "the leaving gas", "is": "a molecule of HCl", "lengths_Å": {"H100–Cl98": 1.28}, "stiff_vibrations_per_cm": [2968], "bonded_neighbours_Å": {"Cl98": "H100 1.28", "H100": "Cl98 1.28"}, "bader_charges_e": {"Cl98": -0.29, "H100": 0.29}, "homo_lumo_gap_eV": {"r²SCAN+rVV10": 7.77, "HSE06-D3(BJ)": 8.29}}]}, "structures": {"about": "Positions in Å of the reacting groups and the atoms that hold them, with the vacuum along +z. The slab is periodic in its plane, so two bonded atoms may be printed a cell apart. The minima and saddles are r²SCAN+rVV10's.", "the path's start": "Ga6 10.27 2.73 13.46; N7 4.60 4.53 13.61; Ga10 6.47 5.28 13.75; N12 6.41 7.14 13.63; N24 7.31 4.56 12.11; Cl98 7.16 4.55 15.67; H99 3.11 7.13 15.20; H100 3.77 7.05 15.55", "the saddle": "Ga6 10.04 2.82 13.68; N7 4.67 4.51 13.64; Ga10 6.52 5.21 13.59; N12 6.46 7.06 13.67; N24 7.36 4.53 12.04; Cl98 8.21 3.39 15.23; H99 5.57 5.43 16.67; H100 6.01 4.84 16.60", "the path's end": "Ga6 10.19 2.72 13.59; N7 4.62 4.54 13.63; Ga10 6.52 5.23 13.73; N12 6.44 7.10 13.66; N24 7.32 4.55 12.08; Cl98 8.85 2.44 15.64; H99 7.22 4.50 14.99; H100 8.01 3.49 15.27"}, "notes_on_the_results": {"doubts": ["H99–H100 parted between intermediate 1 and the path's end, where no saddle was located, so the saddles given are those of other parts of the step.", "In its lowest product the fragment is on a neighbouring Ga atom, and the group's own site is bare, so the reaction energy includes any difference between those sites."]}, "run_times": ["relaxations with the learned potential PET-MAD and D3(BJ) (98 atoms): 35 s on 8 vCPUs (AMD EPYC).", "search for the step's paths with the learned potential PET-MAD and D3(BJ), 2 runs (100 atoms): 430 to 5,117 s each on 16 vCPUs (AMD EPYC, Intel Xeon).", "r²SCAN+rVV10 relaxation in our DFT code, with the learned potential PET-MAD choosing the steps, 8 runs (98 to 100 atoms): 62 to 111 s each on 16 vCPUs (AMD EPYC, Intel Xeon).", "r²SCAN+rVV10 single point in our DFT code, with a search for lower electronic states, 12 runs (98 to 100 atoms): 102 to 215 s each on 16 vCPUs (AMD EPYC, Intel Xeon).", "r²SCAN+rVV10 relaxation of a molecule in our DFT code, with the learned potential PET-MAD choosing the steps, 2 runs (2 atoms): 15 to 18 s each on 8 vCPUs (AMD EPYC).", "r²SCAN+rVV10 single point of a molecule in our DFT code, with a search for lower electronic states, 2 runs (2 atoms): 18 to 25 s each on 8 vCPUs (AMD EPYC, AMD EPYC 9755).", "r²SCAN+rVV10 search for saddles and their ends in our DFT code, with the learned potential PET-MAD choosing the steps (100 atoms): 1,039 s on 16 vCPUs (Intel Xeon).", "search for the lowest product with the learned potential PET-MAD and D3(BJ), 2 runs (100 atoms): 122 to 134 s each on 16 vCPUs (AMD EPYC).", "rev-vdW-DF2 single point of a molecule in our DFT code, with a search for lower electronic states, 2 runs (2 atoms): 9 to 12 s each on 8 vCPUs (AMD EPYC, AMD EPYC 9755).", "RPBE single point of a molecule in our DFT code, with a search for lower electronic states, 2 runs (2 atoms): 6 s each on 8 vCPUs (AMD EPYC, AMD EPYC 9755).", "HSE06-D3(BJ) single point of a molecule in our DFT code, with a search for lower electronic states, 2 runs (2 atoms): 9 to 11 s each on 8 vCPUs (AMD EPYC, AMD EPYC 9755).", "ωB97M-V single point of a molecule in our DFT code, with a search for lower electronic states, 2 runs (2 atoms): 22 to 43 s each on 8 vCPUs (AMD EPYC, AMD EPYC 9755).", "rev-vdW-DF2 single point in our DFT code, with a search for lower electronic states, 3 runs (98 to 100 atoms): 68 to 141 s each on 16 vCPUs (AMD EPYC, AMD EPYC 9755).", "RPBE single point in our DFT code, with a search for lower electronic states, 3 runs (98 to 100 atoms): 91 to 135 s each on 16 vCPUs (AMD EPYC, Intel Xeon).", "HSE06-D3(BJ) single point in our DFT code, with a search for lower electronic states (98 atoms): 594 s on 16 vCPUs (AMD EPYC).", "ωB97M-V single point in our DFT code, with a search for lower electronic states, 3 runs (98 to 100 atoms): 55 to 80 s each on one H100.", "rev-vdW-DF2 single points on 4 structures in our DFT code, with a search for lower electronic states (100 atoms): 220 s on 16 vCPUs (AMD EPYC).", "RPBE single points on 4 structures in our DFT code, with a search for lower electronic states (100 atoms): 718 s on 16 vCPUs (Intel Xeon).", "HSE06-D3(BJ) single points on 4 structures in our DFT code, with a search for lower electronic states (100 atoms): 83 s on one H100.", "ωB97M-V single points on 4 structures in our DFT code, with a search for lower electronic states (100 atoms): 210 s on one H100.", "r²SCAN+rVV10 force constants by finite differences in our DFT code, 6 runs (98 to 100 atoms): 419 to 1,055 s each on 16 vCPUs (AMD EPYC, Intel Xeon).", "r²SCAN+rVV10 force constants by finite differences in our DFT code, 2 runs (2 atoms): 22 to 28 s each on 8 vCPUs (AMD EPYC, AMD EPYC 9755).", "HSE06-D3(BJ) single point in our DFT code, with a search for lower electronic states, 2 runs (98 to 100 atoms): 20 to 21 s each on one H100."]}